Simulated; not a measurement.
{"formula": "CuInTe2", "space_group": "I-42d", "property": "Seebeck coefficient against doping and temperature", "of": {"carriers": "electrons"}, "method": {"name": "Boltzmann equation at a constant relaxation time, on r²SCAN's bands with spin–orbit coupling and without rVV10", "program": "The DFT code and BoltzTraP2 26.3.1", "known_error": "In our tests on 18 doped crystals with gaps under 1 eV in r²SCAN, it missed 76 measured coefficients by 24 μV/K in the median, and nine in ten by under 100."}, "notes": ["BoltzTraP2 interpolated the bands from 139 k-points that symmetry leaves distinct, and misses further points near the edges by about 1 meV.", "The undoped values hang on the gap, and the coefficient above all on the assumption that electrons and holes have the same relaxation time. At 300 K they hold only for a perfect crystal, since a real one's defects can outnumber so few carriers.", "Each mass is that of one parabolic band with as many electrons and the same conductivity or Seebeck coefficient. Those are of the electrons alone, and count the undoped crystal's own among them.", "The values without an axis are for grains of all orientations side by side.", "While one sign of carrier conducts, the coefficient depends on how the relaxation time changes with energy, and not on its length. The second set of values has scattering in proportion to the density of states, which in doped crystals missed measurements by more, nearly always falling short, and sometimes had the wrong sign.", "Doping only moves the Fermi level in the static crystal's bands, which is crude at 10²¹ per cm³. Phonon drag and polarons are left out, and whether the crystal can be so doped or so heated isn't calculated.", "The remaining notes are on the crystal's structure and ground state.", "The ground state's two gaps alone don't show whether spin–orbit coupling has inverted the bands.", "r²SCAN+rVV10 puts Cu's and Ag's filled d levels too high, so such a compound's gap is typically 0.6 to 1.1 eV too narrow, and can close.", "With spin–orbit coupling a gap in r²SCAN+rVV10 is usually too narrow, unless the bands are inverted, so it needn't be nearer the real one than the gap without."], "caution": "Some of these results are doubtful; see the notes after them.", "values": {"net_doping_per_cm3": [1e+18, 1e+19, 1e+20, 1e+21], "seebeck_coefficient_microvolt_per_K": {"300 K": [-135, -50, -64, null], "600 K": [-220, -126, -123, null], "900 K": [-174, -214, -174, null]}, "seebeck_coefficient_with_scattering_by_density_of_states_microvolt_per_K": {"300 K": [-73, -1, 31, null], "600 K": [-143, -16, 65, null], "900 K": [-146, -63, 45, null]}, "seebeck_coefficient_by_axis_microvolt_per_K": {"a": {"300 K": [-135, -51, -67, null], "600 K": [-222, -129, -128, null], "900 K": [-185, -221, -182, null]}, "c": {"300 K": [-134, -49, -57, null], "600 K": [-216, -119, -109, null], "900 K": [-147, -195, -152, null]}}, "conductivity_over_relaxation_time_1e18_per_ohm_m_s": {"300 K": [0.42, 2.6, 11, null], "600 K": [0.36, 2.2, 11, null], "900 K": [0.65, 1.7, 9.4, null]}, "conductivity_over_relaxation_time_by_axis_1e18_per_ohm_m_s": {"a": {"300 K": [0.45, 2.7, 13, null], "600 K": [0.38, 2.4, 12, null], "900 K": [0.69, 1.9, 11, null]}, "c": {"300 K": [0.37, 2.2, 8.9, null], "600 K": [0.32, 1.9, 8.2, null], "900 K": [0.56, 1.4, 7.1, null]}}, "undoped_seebeck_coefficient_microvolt_per_K": {"300 K": -389, "600 K": -192, "900 K": -139}, "undoped_seebeck_coefficient_with_scattering_by_density_of_states_microvolt_per_K": {"300 K": -480, "600 K": -232, "900 K": -160}, "undoped_seebeck_coefficient_by_axis_microvolt_per_K": {"a": {"300 K": -395, "600 K": -198, "900 K": -151}, "c": {"300 K": -376, "600 K": -179, "900 K": -109}}, "undoped_conductivity_over_relaxation_time_1e18_per_ohm_m_s": {"300 K": 0.0029, "600 K": 0.13, "900 K": 0.57}, "undoped_conductivity_over_relaxation_time_by_axis_1e18_per_ohm_m_s": {"a": {"300 K": 0.003, "600 K": 0.14, "900 K": 0.61}, "c": {"300 K": 0.0026, "600 K": 0.12, "900 K": 0.5}}, "undoped_carriers_of_each_sign_per_cm3": {"300 K": 5200000000000000.0, "600 K": 3.3e+17, "900 K": 2.2e+18}, "fermi_level_above_the_conduction_band_bottom_eV": {"300 K": [0.06, 0.23, 0.43, null], "600 K": [0.01, 0.19, 0.39, null], "900 K": [-0.01, 0.11, 0.34, null]}, "conductivity_mass_in_electron_masses": {"300 K": [0.067, 0.11, 0.25, null], "600 K": [0.086, 0.13, 0.27, null], "900 K": [0.14, 0.17, 0.3, null]}, "seebeck_mass_in_electron_masses": {"300 K": [0.053, 0.079, 0.47, null], "600 K": [0.067, 0.11, 0.5, null], "900 K": [0.14, 0.19, 0.55, null]}, "highest_power_factor_over_relaxation_time_1e10_W_per_m_K2_s": {"300 K": 7.4, "600 K": 26, "900 K": 49}, "doping_at_that_power_factor_per_cm3": {"300 K": 2e+20, "600 K": 3e+20, "900 K": 4e+20}, "seebeck_coefficient_at_that_power_factor_microvolt_per_K": {"300 K": -59, "600 K": -105, "900 K": -132}, "with_a_coefficient_of_at_least_100_microvolt_per_K": {"highest_power_factor_over_relaxation_time_1e10_W_per_m_K2_s": {"300 K": 0.77}, "doping_at_that_power_factor_per_cm3": {"300 K": 1e+18}, "seebeck_coefficient_at_that_power_factor_microvolt_per_K": {"300 K": -135}}, "gap_of_these_bands_eV": 0.3}, "structure": {"cell": {"a": 6.199, "c": 12.415}, "sites": [["Cu", "4a", 0, 0, 0], ["In", "4b", 0, 0, 0.5], ["Te", "8d", 0.2156, 0.25, 0.125]], "relaxed_in": "r²SCAN+rVV10", "starting_structure": "a measured one from the Crystallography Open Database"}, "ground_state": {"method": "r²SCAN+rVV10", "program": "dft", "energy_above_hull_meV_per_atom": 0, "magnetic_order": "none"}, "notes_on_the_results": {"notes": ["The undoped crystal's own electrons and holes change the coefficient by 10 μV/K or more up to 10¹⁸ per cm³ at 600 K and up to 10¹⁹ at 900 K, and the second set's often at heavier doping and lower temperature too. Those values hang on the gap, and on giving electrons and holes the same relaxation time. r²SCAN usually makes a gap too narrow. HSE06 gives these bands a gap of 0.80 eV.", "The bands have a gap of 0.30 eV, against a gap of 0.48 eV without spin–orbit coupling.", "Within 0.3 eV of their bottom, the conduction bands have minima at Γ (one valley).", "A null Seebeck coefficient at one doping is where the Fermi level would lie over 0.5 eV beyond the gap, which wasn't calculated.", "The highest power factor is sought among the dopings of 10¹⁷ to 10²¹ per cm³ that give the coefficient the carriers' own sign, and leave the Fermi level within 0.5 eV of the gap. At 300, 600 and 900 K it is still rising at one of those limits. At 300 K its coefficient is under 100 μV/K in size, so the carriers' own conduction of heat would leave a poor thermoelectric."]}, "run_times": {"this_property": ["r²SCAN single point, 2 runs (8 atoms): 7 s (36 k-points) and 16 s (144 k-points) on 4 vCPUs (Intel Xeon).", "r²SCAN single point with band energies, 2 runs (8 atoms, 5×5×5 k-mesh): 14 s (bands at 3 k-points) and 38 s (bands at 61 k-points) on 4 vCPUs (Intel Xeon).", "r²SCAN+SOC single point with band energies, 4 runs (8 atoms, 75 k-points): from 46 s (bands at 74 k-points) to 93 s (bands at 58 k-points) on 16 vCPUs, summing to 4.3 min.", "BoltzTraP2, band interpolation and Boltzmann transport (8 atoms, 12 bands, 139 irreducible k-points): 6 s on 4 vCPUs (Intel Xeon).", "BoltzTraP2, band interpolation and search for valleys (8 atoms, 12 bands, 139 irreducible k-points): 5 s on 4 vCPUs (Intel Xeon).", "Together these used 75 vCPU-minutes."]}}